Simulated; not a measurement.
{"formula": "KNaSnS3", "space_group": "Cmcm", "property": "band gap", "method": {"name": "HSE06, without phonons or spin–orbit coupling, but for the values that name the coupling", "program": "dft", "known_error": "In our tests on 150 semiconductors to which it gave 1 to 4 eV, HSE06 missed the measured gap by 0.3 eV on average, and was up to about 1 eV too narrow in ionic ones."}, "notes": ["The change that spin–orbit coupling makes to the gap is from HSE06 made self-consistent with it.", "Coordinates of k are in the reciprocal axes of the conventional cell."], "structure": {"cell": {"a": 3.962, "b": 14.507, "c": 11.17}, "sites": [["K", "4c", 0, 0.2591, 0.25], ["Na", "4a", 0, 0, 0], ["Sn", "4c", 0, 0.5448, 0.25], ["S", "4c", 0, 0.9365, 0.25], ["S", "8f", 0, 0.3683, 0.575]], "relaxed_in": "r²SCAN+rVV10", "starting_structure": "a calculated one from the Alexandria database"}, "values": {"band_gap_eV": 1.92, "gap_type": "indirect", "valence_top_at": "zone-boundary point k = (0, 1, 0)", "conduction_bottom_at": "Γ", "least_direct_gap_eV": 1.97, "least_direct_gap_at": "Γ", "band_gap_with_spin_orbit_eV": 1.92, "least_direct_gap_with_spin_orbit_eV": 1.97}, "ground_state": {"method": "r²SCAN+rVV10", "program": "dft", "energy_above_hull_meV_per_atom": 69, "band_gap_eV": 1.28, "band_gap_with_spin_orbit_eV": 1.28, "magnetic_order": "none"}, "run_times": {"this_property": ["HSE06 single point with band energies (12 atoms, 81 k-points, bands at 3 k-points): 37 s on 16 vCPUs (Intel Xeon).", "HSE06 single point (12 atoms, 12 k-points): 11 s on 16 vCPUs (Intel Xeon).", "HSE06+SOC single point (12 atoms, 12 k-points): 16 s on 16 vCPUs (AMD EPYC).", "Together these used 17 vCPU-minutes."]}}